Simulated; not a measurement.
{"formula": "NaLiSr2Br6", "space_group": "R3", "property": "relaxed structure and formation energy", "method": {"name": "r²SCAN+rVV10", "program": "dft"}, "notes": ["A learned potential took the relaxation's first steps, and DFT finished it. No distortion of lower symmetry was looked for, except any that an order of spins or orbitals brings, so the crystal may be unstable against one.", "The hull is built from a list of measured and predicted phases of these elements, in the same method. Most of those were relaxed by a learned potential and then loosely by DFT, which in a few left the potential's cell as it was.", "A label such as Sr1 counts that element's sites, in the structure's order.", "The formation energy is relative to bcc Na, bcc Li, fcc Sr (ferromagnetic in r²SCAN+rVV10, unlike the real metal; the moments lower that metal by about 8 meV per Sr atom) and solid Br₂.", "Our list of phases has no other structure of this formula, so none was compared.", "The gap of a halide in r²SCAN+rVV10 is typically 25 to 35% too narrow, by our tests."], "values": {"formation_energy_eV_per_atom": -2.117, "energy_above_hull_meV_per_atom": 47, "cohesive_energy_eV_per_atom": 3.67, "band_gap_eV": 5.15, "gap_is_direct": true, "least_direct_gap_eV": 5.15, "density_g_per_cm3": 3.66, "volume_Å3_per_atom": 31.03, "magnetic_order": "none", "dimensions_of_bonding": 3, "is_polar": true, "nearest_neighbours_Å": {"Li–Br": 2.72, "Na–Br": 2.86, "Sr–Br": 3.01}, "neighbours": {"Na": "6 Br (3 at 2.86 and 3 at 2.99 Å) [NaBr₆ octahedron, angles 84 to 96°]", "Li": "6 Br (3 at 2.72 and 3 at 2.84 Å) [LiBr₆ octahedron, angles 84 to 95°]", "Sr1": "6 Br (3 at 3.03 and 3 at 3.07 Å) [SrBr₆ octahedron, angles 77 to 105°]", "Sr2": "6 Br (3 at 3.01 and 3 at 3.08 Å) [SrBr₆ octahedron, angles 80 to 106°]", "Br1": "1 Li at 2.72 Å, 1 Na at 2.99 Å and 2 Sr at 3.03 and 3.08 Å", "Br2": "1 Li at 2.84 Å, 1 Na at 2.86 Å and 2 Sr at 3.01 and 3.07 Å"}, "shortest_distances_of_other_pairs_Å": {"Na–Sr": 3.92, "Li–Sr": 3.94}, "lowest_mixture_of_other_formulas": [{"formula": "LiSrBr3", "space_group": "Pnma", "share_of_atoms": 0.5, "formation_energy_eV_per_atom": -2.155, "structure_is_from": "our own calculations"}, {"formula": "SrBr2", "space_group": "P4/n", "share_of_atoms": 0.3, "formation_energy_eV_per_atom": -2.424, "structure_is_from": "the Materials Project"}, {"formula": "NaBr", "space_group": "Fm-3m", "share_of_atoms": 0.2, "formation_energy_eV_per_atom": -1.8, "structure_is_from": "the Materials Project"}], "energy_above_that_mixture_meV_per_atom": 47}, "structure": {"cell": {"a": 7.382, "c": 19.726}, "sites": [["Na", "3a", 0, 0, 0], ["Li", "3a", 0, 0, 0.4992], ["Sr", "3a", 0, 0, 0.2996], ["Sr", "3a", 0, 0, 0.8014], ["Br", "9b", 0.042, 0.3332, 0.571], ["Br", "9b", 0.0509, 0.6968, 0.0748]], "relaxed_in": "r²SCAN+rVV10", "before_relaxation": {"source": "a calculated one from the Alexandria database", "space_group": "R3", "cell": {"a": 7.512, "c": 20.221}, "sites": [["Na", "3a", 0, 0, 0], ["Li", "3a", 0, 0, 0.4976], ["Sr", "3a", 0, 0, 0.2992], ["Sr", "3a", 0, 0, 0.8015], ["Br", "9b", 0.0374, 0.3356, 0.5679], ["Br", "9b", 0.0469, 0.6876, 0.072]]}}, "notes_on_the_results": {"notes": ["Through its 6 Br, Na shares a face with 1 Sr, edges with 3 Sr, and corners with 6 Li and 3 Sr. Through its 6 Br, Li shares a face with 1 Sr, edges with 3 Sr, and corners with 6 Na and 3 Sr. Through its 6 Br, Sr1 shares a face with 1 Li, edges with 3 Na, and corners with 3 Li and 6 Sr (Sr–Br–Sr 123 to 126°). Through its 6 Br, Sr2 shares a face with 1 Na, edges with 3 Li, and corners with 3 Na and 6 Sr (Sr–Br–Sr 123 to 126°).", "No moments survive from a start with parallel spins.", "The band gap is direct, at Γ."], "on_the_method": {"known_error": "On compounds with a large volume per atom in our tests, it missed measured formation enthalpies by 0.06 eV per atom and volumes by 1.7% on average. Its competing phases and elements may have used any of our builds. Put on one zero, their energies agreed within 0.13 meV per atom in nine of ten, but about one magnetic run in fifty ended in another state."}}, "run_times": {"relaxation_and_ground_state": ["The learned potential PET-MAD, first guess at the structure, which DFT may not use (10 atoms): 18 s on 4 vCPUs (AMD EPYC).", "r²SCAN+rVV10 single point, 2 runs (10 atoms): 15 s (5×5×5 k-mesh) and 18 s (3×3×3 k-mesh, spin-polarised) on 4 vCPUs (Intel Xeon).", "r²SCAN+rVV10 relaxation (10 atoms, 3×3×3 k-mesh, 6 steps): 18 s on 4 vCPUs (Intel Xeon).", "r²SCAN+rVV10 single point with band energies, 2 runs (10 atoms, 3×3×3 k-mesh): 6 s (bands at 3 k-points) and 22 s (bands at 40 k-points) on 4 vCPUs.", "Together these used 6.5 vCPU-minutes."]}}